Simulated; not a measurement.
{"formula": "Y6P2Se3S", "space_group": "C2/m", "property": "surface energy and work function", "of": {"face": "(0 0 1)", "termination": "half a plane of S, with Y at 0.78 Å beneath it as cut"}, "method": {"name": "r²SCAN on a slab", "program": "dft", "known_error": "In our r²SCAN tests, work functions were 0.2 eV too low on average and up to 0.7 (37 faces of 16 crystals), and five elements' mean surface energies within 21% of measurement; compounds' are untested."}, "notes": ["The surface stress is rough: in our test on one face of a metal, it went from 0.8 to 1.9 N/m with the mesh and the thickness.", "The cut leaves half of one plane on each side, and a face that ends in a whole plane can have very different values.", "The slab is bare and stoichiometric. A learned potential (PET-OMat) chose its cut and starting positions, from which r²SCAN relaxed it. A reconstruction may have been missed, and no other thickness was tried."], "values": {"surface_energy_J_per_m2": 1.08, "work_function_eV": 3.36, "tensile_surface_stress_averaged_over_directions_N_per_m": 0.7, "outer_atoms_move_out_from_slab_middle_A": {"S": -0.06}}, "structure": {"cell": {"a": 17.652, "b": 4.007, "c": 8.115, "beta": 104.4}, "sites": [["Y", "4i", 0.1639, 0, 0.599], ["Y", "4i", 0.1724, 0, 0.0704], ["Y", "4i", 0.4935, 0, 0.2597], ["P", "4i", 0.3339, 0, 0.168], ["Se", "2a", 0, 0, 0], ["Se", "4i", 0.3348, 0, 0.6661], ["S", "2c", 0, 0, 0.5]], "relaxed_in": "r²SCAN", "starting_structure": "a calculated one from the Alexandria database", "slab": {"atoms": 48, "thickness_A": 15.7, "surface_cell": {"a": 4.01, "b": 17.65, "gamma": 90.0}}}, "ground_state": {"method": "r²SCAN", "program": "dft", "energy_above_hull_meV_per_atom": 3, "magnetic_order": "none"}, "notes_on_the_results": {"notes": ["The cut breaks 11.3 Y–Se (2.94 Å) and 8.5 Y–S (2.78 to 2.80 Å) bonds per nm², for the two new faces together.", "Another cut of this face gives 1.09 J/m², as the mean of its two sides."]}, "run_times": {"this_property": ["The learned potential PET-OMat, first guess at the structure, which DFT may not use (12 atoms): 9 s on 4 vCPUs (AMD EPYC).", "The learned potential PET-OMat, screening and relaxations of candidate slabs, 3 runs (at most 112 atoms): from 25 s (1 face) to 2.7 min (16 faces) on 16 vCPUs (Intel Xeon), summing to 3.8 min.", "r²SCAN relaxation in a fixed cell, 4 runs (cell with vacuum): from 36 s (24 atoms, 45 k-points, 5 steps) to 70 s (48 atoms, 27 k-points, 5 steps) on 16 vCPUs, summing to 4.0 min.", "r²SCAN single point, 8 runs: from 43 s (24 atoms, 98 k-points, cell with vacuum) to 91 s (48 atoms, 56 k-points, cell with vacuum) on 16 vCPUs, summing to 8.5 min.", "Together these used 4.3 vCPU-hours.", "These runs were for 4 cuts of its faces together."]}}